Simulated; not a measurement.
{"formula": "ScCuSi", "space_group": "P6_3mc", "property": "orbital make-up of the electronic states", "method": {"name": "r²SCAN, with Löwdin's projections of the states", "program": "our DFT code", "known_error": "In our tests on 61 crystals, our DFT code and VASP agreed within 0.05 eV on a centre and 1 point on a share nine times in ten, but another choice of orbitals often changes a share by 10 to 60% of itself, and typically moves a centre by 0.1 eV, or by 0.3 for an early metal's d and 0.7 for a metal's p."}, "notes": ["Our DFT code projects the states on free atoms' orbitals, made orthogonal by Löwdin's method, and our own script averages over energy, so counts and shares are approximate.", "A shell's centre is the mean energy of the middle 80% of its filled states, over all its element's atoms, and its marks are the means around their 10% and 90% points. Its count includes its share of the bonds, so a formally empty shell has one too.", "Energies are from the Fermi level, and states are counted down to −12 eV, or −17 for Sc 3d and Si 3p. A shell may have gaps between its marks, so its centre is a mean and needn't be a level. Weight in a distant band can pull a mark far out, and the centre too.", "Densities of states are of both spins, and are converged to about 5%, except beside narrow peaks and in dips. Those at the Fermi level are averaged over about 0.1 eV, so beside a steep edge they take in its tail.", "The rest of the states lies in shells that aren't named, such as most elements' outer s, or in no orbital, as between the atoms. Most metals' empty p shells aren't projected on, so their neighbours' counts and shares take in part of that weight.", "The d shell of Sc is wide enough to take in part of the neighbours' states, so its weight in the filled states and at the Fermi level can be too high."], "structure": {"cell": {"a": 4.073, "c": 6.534}, "sites": [["Sc", "2a", 0, 0, 0], ["Cu", "2b", "1/3", "2/3", 0.195], ["Si", "2b", "1/3", "2/3", 0.7799]], "relaxed_in": "r²SCAN", "starting_structure": "a calculated one from the Alexandria database"}, "values": {"filled_shells": {"Sc 3d": {"electrons_per_atom": 2.0, "centre_eV": -2.64, "lower_mark_eV": -6.6, "upper_mark_eV": -0.8}, "Cu 3d": {"electrons_per_atom": 9.7, "centre_eV": -3.98, "lower_mark_eV": -4.8, "upper_mark_eV": -2.9}, "Si 3p": {"electrons_per_atom": 3.5, "centre_eV": -3.24, "lower_mark_eV": -5.6, "upper_mark_eV": -1.2}}, "states_at_the_fermi_level_per_eV_per_atom": 0.12, "mean_states_per_eV_per_atom_in_ranges_from_the_fermi_level": {"−1.5 to 0 eV": 0.36, "−0.3 to 0 eV": 0.085, "0 to 0.3 eV": 0.24, "0 to 1.5 eV": 0.49}, "shares_at_the_fermi_level_percent": {"Sc 3d": 62, "Si 3p": 14, "Cu 3d": 12, "the rest": 12}, "states_at_the_fermi_level_per_eV_per_atom_of_its_element": {"Sc 3d": 0.23, "Cu 3d": 0.046, "Si 3p": 0.054}}, "ground_state": {"method": "r²SCAN", "program": "our DFT code", "energy_above_hull_meV_per_atom": 0, "magnetic_order": "none"}, "notes_on_the_results": {"notes": ["Within 1.5 eV of the Fermi level the density of states, per eV and atom and averaged over about 0.1 eV, is highest (0.79) at −1.30 eV. Within 1.5 eV of the Fermi level it is lowest (0.078) at −0.15 eV."]}, "run_times": {"this_property": ["Our DFT code, r²SCAN single point with density of states (6 atoms, 600 k-points, 3,610-point k-mesh for the density of states): 26 s on 4 vCPUs (AMD EPYC)."]}}